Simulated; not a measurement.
{"fragment": "cyclo[CH2CH2CHCHCH]", "formula": "C5H7", "face": "Al₃Sc(111)", "about": "Part of a network of reactions for the thermal atomic layer deposition of Al3Sc on itself. The slab was cut from the crystal at rev-vdW-DF2's lattice (a = 4.094 Å), and is 7.3 Å thick, with its lowest 50% of atoms held and Al and Sc outermost. In rev-vdW-DF2 it had the lowest surface energy of 9 endings of 5 low-index faces that aren't polar, each in its smallest cell, at chemical potentials midway between those of the film's equilibria with its two neighbouring solids. In rev-vdW-DF2's tests of this slab with Cl, CO and an adatom, a finer k-mesh than the energies' moved an energy of adsorption by up to 0.03 eV (2.3%), a wider cell (where the site was the same) by 0.04 eV (2.8%), and more held layers by 0.11 eV (7.6%), where the percentages are of those energies' mean size.", "method": "Plane-wave PAW DFT. rev-vdW-DF2 made the structures and vibrations, from starts that learned potentials proposed, and r²SCAN+rVV10, optB88-vdW and RPBE are single points on those structures. optB88-vdW is close kin to rev-vdW-DF2, so their agreement shows little, and RPBE has no dispersion, so it binds large fragments too weakly. A star marks what is adsorbed. Each fragment is alone in its cell on a clean face, where a film that grows is crowded and rough. Energies are electronic, with no zero-point energy unless they say so. The slab is Al48Sc16, with its lowest 32 atoms held, in a cell of 1.16 nm² by 25 Å, with a dipole correction. Its k-mesh is 2×2 shifted for structures and 3×3 shifted for energies, which are extrapolated from a Gaussian smearing of 0.2 eV. Each energy had a search for lower electronic states. rev-vdW-DF2's also tested for a magnet, and the other methods have spin only where it found one. Free molecules and solids were relaxed in rev-vdW-DF2 too, in cells and meshes of their own, and each method has one cutoff for them and the slab. Atoms count as bonded within 1.22 times the sum of their covalent radii plus 0.1 Å, and hollows of different stacking aren't told apart. Wavenumbers are with the slab held still, so by the reduced mass the stretch of a bond to one of its atoms is too low, by up to about half where that atom is much the lighter.", "search": "The learned potential PET-MAD relaxed 112 starts, which were made by docking it at random sites. It then tried 96 changes to the lowest. Another learned potential relaxed 144 more starts. DFT relaxed 5 of the proposed structures.", "known_errors": ["Against 9 binding energies of H, O and small molecules on Ru, Rh and Ir, derived from measurements, the mean absolute error was 0.33 eV (29% of the mean size) in rev-vdW-DF2, 0.49 (43%) in r²SCAN+rVV10, 0.33 (29%) in optB88-vdW and 0.29 (25%) in RPBE. In rev-vdW-DF2, all of them were too strong. RPBE's error is mostly that of NH₃ and two alkanes, which it binds too weakly or not at all. In rev-vdW-DF2, 7 differences between them of over 0.2 eV (0.61 on average) were 25% off, and 100% had the right sign. So rev-vdW-DF2 missed our pass mark (0.2 eV and 25%, with differences under 50% off and 85% right in sign). Trends between faces are barely tested. No measured case had a halogen, a precursor or a large ligand, or was on Mo or a compound.", "A random 75 early fragments were searched again, about three times as hard and from another seed. In rev-vdW-DF2 that found a state over 0.1 eV lower (3% of a mean formation energy) in 6 of them, by at most 0.8 eV. The larger ones among them had had about 50 to 65 starts on PET-MAD, where later ones have 112."], "first_starts_that_became_something_else_on_PET-MAD": {"[CH]1[CH]2[CH2][CH2][CH]12*": 1}, "formation_energy_eV": {"reaction": "5 CH4(g) → cyclo[CH2CH2CHCHCH]* + 6.5 H2(g)", "rev-vdW-DF2": 4.55, "r²SCAN+rVV10": 5.18, "optB88-vdW": 4.52, "RPBE": 6.06, "range": "1.54 eV, 30% of their mean size (0.66 eV without RPBE)", "signs": "agree"}, "in_rev-vdW-DF2": {"bonded": "C to 1 Sc; C to 1 Al and 1 Sc", "bonds_to_the_slab_Å": {"C1–Sc(s)": [2.43], "C11–Al(s)": [2.25], "C11–Sc(s)": [2.76]}, "own_bonds_Å": {"C1–C3": 1.37, "C3–C5": 1.51, "C5–C8": 1.55, "C1–C11": 1.47, "C8–C11": 1.55}, "bader_charge_e": -0.69, "bader_charges_e": {"C1": -0.18, "C3": -0.1, "C5": 0.03, "C8": 0.03, "C11": -0.53}, "work_function_eV": {"clean": 4.43, "with_it": 3.93}, "d_band_centre_of_the_bonded_atoms_when_clean_eV": 1.95, "largest_move_of_a_slab_atom_Å": 0.21, "wavenumbers_cm-1": "59 72 106 135 197 214 279 471 653 700 766 788 842 873 887 933 985 1004 1015 1076 1116 1176 1203 1250 1263 1327 1411 1430 1506 2891 2919 2935 2939 2960 3032 3108", "poses_and_their_eV_above_it_on_the_structures_mesh": [["C to 1 Sc; C to 1 Al and 1 Sc", 0.0], ["C to 1 Al and 1 Sc (×3); C to 1 Sc; H to 1 Sc", 0.15], ["C to 1 Al and 1 Sc; H to 1 Sc", 0.3], ["C to 1 Al (×2); C to 1 Al and 1 Sc; H to 1 Sc", 0.35]], "structure_Å": "C1 0.00 0.00 2.38; H2 -1.09 -0.03 2.24; C3 0.69 1.10 2.80; H4 0.23 2.06 3.04; C5 2.11 0.74 3.13; H6 2.86 1.28 2.52; H7 2.34 1.01 4.18; C8 2.16 -0.80 2.91; H9 3.10 -1.12 2.45; H10 2.09 -1.31 3.89; C11 0.89 -1.14 2.10; H12 0.43 -2.11 2.35; Sc(s) 0.12 0.50 0.01; Al(s) 1.56 -1.95 0.11"}, "run_times": ["a search for a fragment's poses with the learned potential PET-MAD (76 atoms): 744 s on 16 vCPUs (AMD EPYC).", "relaxations with a learned potential, and not DFT (76 atoms): 22 s on one shared H100.", "rev-vdW-DF2 relaxation of a slab, 6 runs (64 to 76 atoms): 17 to 200 s each on 16 vCPUs (AMD EPYC).", "rev-vdW-DF2 single point on a slab, with a search for lower electronic states, 3 runs (64 to 76 atoms): 14 to 252 s each on 16 vCPUs (AMD EPYC).", "r²SCAN+rVV10 single point on a slab, with a search for lower electronic states, 2 runs (64 to 76 atoms): 59 to 97 s each on 16 vCPUs (AMD EPYC).", "optB88-vdW single point on a slab, with a search for lower electronic states, 2 runs (64 to 76 atoms): 23 to 41 s each on 16 vCPUs (AMD EPYC).", "RPBE single point on a slab, with a search for lower electronic states, 2 runs (64 to 76 atoms): 12 to 32 s each on 16 vCPUs (AMD EPYC).", "rev-vdW-DF2 force constants of an adsorbate by finite differences in the DFT code, 2 runs (76 atoms): 438 to 504 s each on 16 vCPUs (AMD EPYC)."]}